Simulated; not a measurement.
{"formula": "Pd5SbP", "space_group": "P4/mmm", "property": "electric field gradients and quadrupole couplings", "method": {"name": "r²SCAN", "program": "dft", "known_error": "In our tests on 74 crystals, 83 quadrupole couplings of various elements lay typically 10% from the measured ones, and within 25% four times in five, though small ones can be far off."}, "notes": ["The gradients are for atoms at rest. Vzz is the tensor's principal value of largest size. A coupling is the size of eQVzz/h, for the isotope's tabulated quadrupole moment Q (Stone, IAEA, INDC(NDS)-0833, 2021). A site's number counts its element's sites in the structure's order.", "Spin–orbit coupling is left out, which can move the gradients at and beside Sb. In our tests it moved some heavy elements' by next to nothing, and Bi's in Bi₂Se₃ by over half."], "caution": "Some of these results are doubtful; see the notes after them.", "values": {"sites": {"Pd1": {"Vzz_1e21_V_per_m2": null}, "Pd2": {"Vzz_1e21_V_per_m2": null}, "Sb": {"Vzz_1e21_V_per_m2": 5.18, "asymmetry": 0.0, "Vzz_axis": "along c", "isotope": "121Sb", "quadrupole_coupling_size_MHz": 68.0, "highest_NQR_line_MHz": 20.4}, "P": {"Vzz_1e21_V_per_m2": 0.69, "asymmetry": 0.0}}}, "structure": {"cell": {"a": 3.957, "c": 7.058}, "sites": [["Pd", "1a", 0, 0, 0], ["Pd", "4i", 0, 0.5, 0.3016], ["Sb", "1c", 0.5, 0.5, 0], ["P", "1b", 0, 0, 0.5]], "relaxed_in": "r²SCAN", "starting_structure": "a calculated one, made by putting other elements into a structure from the Materials Project or the Crystallography Open Database and relaxing it with the learned potential PET-OMat"}, "ground_state": {"method": "r²SCAN", "program": "dft", "energy_above_hull_meV_per_atom": 8, "magnetic_order": "none"}, "notes_on_the_results": {"notes": ["In 10²¹ V/m², Vzz comes out as −4.75 (asymmetry 0.00) at Pd1 and −0.79 (asymmetry 0.18) at Pd2. That isn't given as a value, since it's what is left of large parts that cancel, on which our codes have disagreed.", "By Löwdin's projections, Sb's p orbital along the axis of Vzz holds 1.13 electrons, and the two across it 1.11 each on average. These counts move charge from anions to cations, so they compare only between sites with like neighbours, and to about 0.03 electron. In our tests an imbalance of under 0.2 electron followed the gradient poorly.", "At P, a coarser mesh of k-points may change the gradient by up to a quarter, or by 0.04 × 10²¹ V/m² where it is small."]}, "run_times": {"this_property": ["r²SCAN single point with electric field gradients (7 atoms, 3,584 k-points): 12 s on 16 vCPUs (AMD EPYC).", "r²SCAN single point with electric field gradients (7 atoms, 1,690 k-points): 25 s on 4 vCPUs (AMD EPYC).", "r²SCAN single point (7 atoms, 810 k-points): 19 s on 4 vCPUs (AMD EPYC).", "Together these used 6.1 vCPU-minutes."]}}